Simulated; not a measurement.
{"formula": "RaMnF4", "space_group": "Cmc2_1", "property": "magnetic ordering temperature, exchange couplings and magnons", "method": {"name": "r²SCAN+U (U = 1.7 eV on Mn) fit to collinear orders' energies, with a classical Monte Carlo", "program": "The DFT code and UppASD 6.0.2", "known_error": "On oxides and fluorides with a U it was mostly too low, and came within a quarter of the measured ordering temperature for 7 of 9 in our first test but only 1 of 11 in a second, where it gave 0.1 to 2 times the measured one, and it was far too high for a ferromagnetic iodide."}, "notes": ["The couplings are from the energies of collinear orders, with the relaxed crystal held. 16 runs were made, in cells of up to 24 atoms. The k-meshes have 24 to 48 points.", "The Curie–Weiss temperature is much rougher than an ordering temperature, and can have the wrong sign where couplings compete.", "A coupling's neighbours are the number of such pairs that an atom of its first site has, on average.", "With the same couplings, quantum spins S would have mean-field and Curie–Weiss temperatures (S + 1)/S times as large as these classical ones.", "With a U the couplings and magnons may still be too strong. Classical spins order too low, which can hide that in the temperature.", "The values leave out spin–orbit coupling.", "The remaining notes are on the crystal's structure and ground state.", "Nearly all the compounds of Ra from which the hull is built are copies of like elements' compounds, so a missing competing phase is likelier than usual.", "In our tests on five chlorides and bromides, the gap in r²SCAN with a U was up to 1.5 eV too narrow. We have tested no fluoride, whose gap may be several eV too narrow.", "r²SCAN+U can choose the wrong magnetic order, or give one to a crystal that really has none."], "caution": "Some of these results are doubtful; see the notes after them.", "values": {"neel_temperature_K": 24, "mean_field_temperature_K": 58, "curie_weiss_temperature_K": -60, "model_keeps_the_order": true, "magnon_bandwidth_meV": 6.0, "fastest_magnon_speed_km_per_s": 3.0, "mean_spins_with_what_they_induce_μB": {"Mn": 5.0}, "chief_couplings": [{"pair": "Mn–Mn", "distance_Å": 4.0, "neighbours": 2, "spins": "opposed", "J_meV": -3.17}, {"pair": "Mn–Mn", "distance_Å": 4.34, "neighbours": 2, "spins": "opposed", "J_meV": -4.44}, {"pair": "Mn–Mn", "distance_Å": 5.9, "neighbours": 4, "spins": "parallel", "J_meV": -0.06}, {"pair": "Mn–Mn", "distance_Å": 6.19, "neighbours": 4, "spins": "half opposed", "J_meV": 0.02}]}, "structure": {"cell": {"a": 4.338, "b": 15.08, "c": 6.083}, "sites": [["Ra", "4a", 0, 0.1502, 0], ["Mn", "4a", 0, 0.4137, 0.0399], ["F", "4a", 0, 0.0775, 0.553], ["F", "4a", 0, 0.3005, 0.2414], ["F", "4a", 0, 0.3301, 0.7712], ["F", "4a", 0, 0.4677, 0.3696]], "relaxed_in": "r²SCAN+U (U = 1.7 eV on Mn)", "starting_structure": "a guess, made by putting other elements into another crystal's structure, with its cell estimated from like compounds, by learned potentials and a fit to DFT's volumes"}, "ground_state": {"method": "r²SCAN+U", "program": "dft", "energy_above_hull_meV_per_atom": 0, "magnetic_order": "antiferromagnetic"}, "notes_on_the_results": {"notes": ["They are fitted to E = −Σ J e·e over pairs of unit vectors, so a positive J favours parallel spins. There are 7 couplings, out to 7.8 Å, which take in those of longer bonds. Of the couplings, 3 are too small to tell from none, and taken as none. The fit misses the energies by 0.00 meV per spin, where those energies span 15 meV per spin.", "All of one atom's couplings add up to: Mn +15.0 meV. In such a sum each counts as positive where it favours this order. In the model, parallel spins lie 15 meV per spin above this order, with the structure held.", "In the model this order is stable against every small turn, so no spiral, canting or other order lies lower.", "In one direction its order has next to no stiffness, since its layers or chains are hardly coupled or since couplings cancel, and a lone layer or chain of such spins never quite orders. So the Monte Carlo's figure is only an estimate: the temperature at which the order spreads across the finite sample that was simulated, or across one of its layers. Whether and where the real crystal orders would depend on its anisotropy and on quantum fluctuations, which are left out.", "The magnons are from linear spin-wave theory without anisotropy. The long waves' speed in the slowest direction couldn't be settled."]}, "run_times": {"this_property": ["r²SCAN+U single point, 13 runs (spin-polarised): from 60 s (12 atoms, 48 k-points) to 3.4 min (24 atoms, 24 k-points) on 4 vCPUs (Intel Xeon), summing to 31 min.", "r²SCAN+U single point, 3 runs (24 atoms, 3×3×3 k-mesh, spin-polarised): 22 to 88 s each on 16 vCPUs, summing to 2.4 min.", "UppASD, classical Heisenberg Monte Carlo temperature scan with the model's ground state and spin waves (4 spins and 24 couplings per cell, supercells of some thousands of spins): 44 s on 16 vCPUs (AMD EPYC).", "Together these used 2.9 vCPU-hours."]}}